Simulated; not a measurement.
{"series": "Core levels after adsorption of SiPh(OMe)3 on the close-packed faces of bare metals", "what_changes": "the metal", "about": "These values are gathered from the members' own records, and the series may have further members that aren't given here. A pair of members is compared in the methods that have both. The methods disagree on it if two put it in opposite orders, each by more than any stated margin, and it's otherwise too close to tell if one is within that margin. Signs are counted likewise. A percentage is null where the mean size is within the margin. Agreement between methods doesn't show that they're right.", "quantities": [{"quantity": "Si 2p3/2 binding energy from the Fermi level, in eV", "methods_and_checks": ["Plane-wave PAW DFT in VASP 6.6.1, as the difference of total energies with and without a core hole, corrected on a surface for the hole's periodic images. Each functional takes the same structure, which r²SCAN+rVV10 in our DFT code relaxed, mostly from a learned potential's proposal. Each element's binding energies are tied to one measured line, so the functionals' agreement on their size shows little, and it's their changes between members that test them. The runs have a frozen core, and on our test molecules r²SCAN's 2p shifts of Al, Si, P and S were on average 6 to 7% larger than all-electron PySCF's, by up to 0.6 eV, and some metals' were off by as large a share or more. A small shift whose initial- and final-state parts nearly cancel can be off by a larger one. A member with unlike atoms of an element gives the sort that its note names. Unless the quantity names an element, that atom can be of another element from one member to the next, as the one that binds comes first. Outside metals each face has its own zero, its vacuum level, so a change of binding energy between faces includes that of their potentials, and spectra wouldn't show it as it stands. Members can differ in their site and coverage, and their own records have the known errors."], "members": [{"member": "bare Cu(111)", "note": "2p3/2 of Si in SiPh(OMe)3, bonded to 3 O and C; its sort is unchecked against measurements", "r²SCAN": 102.43, "RPBE": 102.3, "PBEsol": 102.17}, {"member": "bare Mo(110)", "note": "2p3/2 of Si in SiPh(OMe)3, bonded to 3 O and C; its sort is unchecked against measurements", "r²SCAN": 102.51, "RPBE": 102.4, "PBEsol": 102.32}], "agreement": {"margin": 0.1, "all methods": {"on_each_member's_sign": {"agree": 2, "disagree": 0}, "on_each_pair's_order": {"agree": 0, "disagree": 0, "too_close_to_tell": 1}}, "RPBE against r²SCAN": {"on_each_member's_sign": {"agree": 2, "disagree": 0}, "on_each_pair's_order": {"agree": 0, "disagree": 0, "too_close_to_tell": 1}, "mean_difference": -0.12, "mean_absolute_difference_as_percent_of_the_mean_size": 0.1, "mean_absolute_difference_in_changes_between_members_as_percent_of_their_mean_size": null}, "PBEsol against r²SCAN": {"on_each_member's_sign": {"agree": 2, "disagree": 0}, "on_each_pair's_order": {"agree": 0, "disagree": 0, "too_close_to_tell": 1}, "mean_difference": -0.225, "mean_absolute_difference_as_percent_of_the_mean_size": 0.2, "mean_absolute_difference_in_changes_between_members_as_percent_of_their_mean_size": null}}}, {"quantity": "shift from free SiPh(OMe)3's Si bonded to 3 O and C, in eV", "methods_and_checks": ["Plane-wave PAW DFT in VASP 6.6.1, as the difference of total energies with and without a core hole, corrected on a surface for the hole's periodic images. Each functional takes the same structure, which r²SCAN+rVV10 in our DFT code relaxed, mostly from a learned potential's proposal. Each element's binding energies are tied to one measured line, so the functionals' agreement on their size shows little, and it's their changes between members that test them. The runs have a frozen core, and on our test molecules r²SCAN's 2p shifts of Al, Si, P and S were on average 6 to 7% larger than all-electron PySCF's, by up to 0.6 eV, and some metals' were off by as large a share or more. A small shift whose initial- and final-state parts nearly cancel can be off by a larger one. A member with unlike atoms of an element gives the sort that its note names. Unless the quantity names an element, that atom can be of another element from one member to the next, as the one that binds comes first. Outside metals each face has its own zero, its vacuum level, so a change of binding energy between faces includes that of their potentials, and spectra wouldn't show it as it stands. Members can differ in their site and coverage, and their own records have the known errors."], "members": [{"member": "bare Cu(111)", "note": "2p3/2 of Si in SiPh(OMe)3, bonded to 3 O and C; counted from free SiPh(OMe)3's Si bonded to 3 O and C; its sort is unchecked against measurements", "r²SCAN": 0.16, "RPBE": -0.04, "PBEsol": 0.08}, {"member": "bare Mo(110)", "note": "2p3/2 of Si in SiPh(OMe)3, bonded to 3 O and C; counted from free SiPh(OMe)3's Si bonded to 3 O and C; its sort is unchecked against measurements", "r²SCAN": 0.03, "RPBE": -0.11, "PBEsol": 0.05}], "agreement": {"margin": 0.1, "all methods": {"on_each_member's_sign": {"agree": 0, "disagree": 0, "too_close_to_tell": 2}, "on_each_pair's_order": {"agree": 0, "disagree": 0, "too_close_to_tell": 1}}, "RPBE against r²SCAN": {"on_each_member's_sign": {"agree": 0, "disagree": 0, "too_close_to_tell": 2}, "on_each_pair's_order": {"agree": 0, "disagree": 0, "too_close_to_tell": 1}, "mean_difference": -0.17, "mean_absolute_difference_as_percent_of_the_mean_size": null, "mean_absolute_difference_in_changes_between_members_as_percent_of_their_mean_size": 46.2}, "PBEsol against r²SCAN": {"on_each_member's_sign": {"agree": 0, "disagree": 0, "too_close_to_tell": 2}, "on_each_pair's_order": {"agree": 0, "disagree": 0, "too_close_to_tell": 1}, "mean_difference": -0.03, "mean_absolute_difference_as_percent_of_the_mean_size": null, "mean_absolute_difference_in_changes_between_members_as_percent_of_their_mean_size": 76.9}}}, {"quantity": "O 1s binding energy from the Fermi level, in eV", "methods_and_checks": ["Plane-wave PAW DFT in VASP 6.6.1, as the difference of total energies with and without a core hole, corrected on a surface for the hole's periodic images. Each functional takes the same structure, which r²SCAN+rVV10 in our DFT code relaxed, mostly from a learned potential's proposal. Each element's binding energies are tied to one measured line, so the functionals' agreement on their size shows little, and it's their changes between members that test them. The runs have a frozen core, and on our test molecules r²SCAN's 2p shifts of Al, Si, P and S were on average 6 to 7% larger than all-electron PySCF's, by up to 0.6 eV, and some metals' were off by as large a share or more. A small shift whose initial- and final-state parts nearly cancel can be off by a larger one. A member with unlike atoms of an element gives the sort that its note names. Unless the quantity names an element, that atom can be of another element from one member to the next, as the one that binds comes first. Outside metals each face has its own zero, its vacuum level, so a change of binding energy between faces includes that of their potentials, and spectra wouldn't show it as it stands. Members can differ in their site and coverage, and their own records have the known errors."], "members": [{"member": "bare Cu(111)", "note": "1s of O in SiPh(OMe)3, bonded to C and Si, and to Cu of the surface; its sort is unchecked against measurements", "r²SCAN": 532.82, "RPBE": 532.74, "PBEsol": 532.79}, {"member": "bare Mo(110)", "note": "1s of O in SiPh(OMe)3, bonded to C and Si, and to Mo of the surface; its sort is unchecked against measurements", "r²SCAN": 533.31, "RPBE": 533.22, "PBEsol": 533.34}], "agreement": {"margin": 0.1, "all methods": {"on_each_member's_sign": {"agree": 2, "disagree": 0}, "on_each_pair's_order": {"agree": 1, "disagree": 0}}, "RPBE against r²SCAN": {"on_each_member's_sign": {"agree": 2, "disagree": 0}, "on_each_pair's_order": {"agree": 1, "disagree": 0}, "mean_difference": -0.085, "mean_absolute_difference_as_percent_of_the_mean_size": 0.0, "mean_absolute_difference_in_changes_between_members_as_percent_of_their_mean_size": 2.0}, "PBEsol against r²SCAN": {"on_each_member's_sign": {"agree": 2, "disagree": 0}, "on_each_pair's_order": {"agree": 1, "disagree": 0}, "mean_difference": 0.0, "mean_absolute_difference_as_percent_of_the_mean_size": 0.0, "mean_absolute_difference_in_changes_between_members_as_percent_of_their_mean_size": 12.2}}}, {"quantity": "shift from free SiPh(OMe)3's O bonded to C and Si, in eV", "methods_and_checks": ["Plane-wave PAW DFT in VASP 6.6.1, as the difference of total energies with and without a core hole, corrected on a surface for the hole's periodic images. Each functional takes the same structure, which r²SCAN+rVV10 in our DFT code relaxed, mostly from a learned potential's proposal. Each element's binding energies are tied to one measured line, so the functionals' agreement on their size shows little, and it's their changes between members that test them. The runs have a frozen core, and on our test molecules r²SCAN's 2p shifts of Al, Si, P and S were on average 6 to 7% larger than all-electron PySCF's, by up to 0.6 eV, and some metals' were off by as large a share or more. A small shift whose initial- and final-state parts nearly cancel can be off by a larger one. A member with unlike atoms of an element gives the sort that its note names. Unless the quantity names an element, that atom can be of another element from one member to the next, as the one that binds comes first. Outside metals each face has its own zero, its vacuum level, so a change of binding energy between faces includes that of their potentials, and spectra wouldn't show it as it stands. Members can differ in their site and coverage, and their own records have the known errors."], "members": [{"member": "bare Cu(111)", "note": "1s of O in SiPh(OMe)3, bonded to C and Si, and to Cu of the surface; counted from free SiPh(OMe)3's O bonded to C and Si; its sort is unchecked against measurements", "r²SCAN": -0.14, "RPBE": -0.35, "PBEsol": -0.21}, {"member": "bare Mo(110)", "note": "1s of O in SiPh(OMe)3, bonded to C and Si, and to Mo of the surface; counted from free SiPh(OMe)3's O bonded to C and Si; its sort is unchecked against measurements", "r²SCAN": 0.16, "RPBE": 0.01, "PBEsol": 0.19}], "agreement": {"margin": 0.1, "all methods": {"on_each_member's_sign": {"agree": 1, "disagree": 0, "too_close_to_tell": 1}, "on_each_pair's_order": {"agree": 1, "disagree": 0}}, "RPBE against r²SCAN": {"on_each_member's_sign": {"agree": 1, "disagree": 0, "too_close_to_tell": 1}, "on_each_pair's_order": {"agree": 1, "disagree": 0}, "mean_difference": -0.18, "mean_absolute_difference_as_percent_of_the_mean_size": 120.0, "mean_absolute_difference_in_changes_between_members_as_percent_of_their_mean_size": 20.0}, "PBEsol against r²SCAN": {"on_each_member's_sign": {"agree": 2, "disagree": 0}, "on_each_pair's_order": {"agree": 1, "disagree": 0}, "mean_difference": -0.02, "mean_absolute_difference_as_percent_of_the_mean_size": 33.3, "mean_absolute_difference_in_changes_between_members_as_percent_of_their_mean_size": 33.3}}}, {"quantity": "C 1s binding energy from the Fermi level, in eV", "methods_and_checks": ["Plane-wave PAW DFT in VASP 6.6.1, as the difference of total energies with and without a core hole, corrected on a surface for the hole's periodic images. Each functional takes the same structure, which r²SCAN+rVV10 in our DFT code relaxed, mostly from a learned potential's proposal. Each element's binding energies are tied to one measured line, so the functionals' agreement on their size shows little, and it's their changes between members that test them. The runs have a frozen core, and on our test molecules r²SCAN's 2p shifts of Al, Si, P and S were on average 6 to 7% larger than all-electron PySCF's, by up to 0.6 eV, and some metals' were off by as large a share or more. A small shift whose initial- and final-state parts nearly cancel can be off by a larger one. A member with unlike atoms of an element gives the sort that its note names. Unless the quantity names an element, that atom can be of another element from one member to the next, as the one that binds comes first. Outside metals each face has its own zero, its vacuum level, so a change of binding energy between faces includes that of their potentials, and spectra wouldn't show it as it stands. Members can differ in their site and coverage, and their own records have the known errors."], "members": [{"member": "bare Cu(111)", "note": "1s of C in SiPh(OMe)3, bonded to 2 C and Si; its sort is unchecked against measurements", "r²SCAN": 284.19, "RPBE": 284.15, "PBEsol": 284.27}, {"member": "bare Mo(110)", "note": "1s of C in SiPh(OMe)3, bonded to H and 2 C, and to Mo of the surface; the mean of 2 at 283.97 and 3 at 284.68 in r²SCAN; its sort is unchecked against measurements", "r²SCAN": 284.4, "RPBE": 284.4, "PBEsol": 284.5}]}, {"quantity": "shift from free SiPh(OMe)3's C bonded to 2 C and Si, in eV", "methods_and_checks": ["Plane-wave PAW DFT in VASP 6.6.1, as the difference of total energies with and without a core hole, corrected on a surface for the hole's periodic images. Each functional takes the same structure, which r²SCAN+rVV10 in our DFT code relaxed, mostly from a learned potential's proposal. Each element's binding energies are tied to one measured line, so the functionals' agreement on their size shows little, and it's their changes between members that test them. The runs have a frozen core, and on our test molecules r²SCAN's 2p shifts of Al, Si, P and S were on average 6 to 7% larger than all-electron PySCF's, by up to 0.6 eV, and some metals' were off by as large a share or more. A small shift whose initial- and final-state parts nearly cancel can be off by a larger one. A member with unlike atoms of an element gives the sort that its note names. Unless the quantity names an element, that atom can be of another element from one member to the next, as the one that binds comes first. Outside metals each face has its own zero, its vacuum level, so a change of binding energy between faces includes that of their potentials, and spectra wouldn't show it as it stands. Members can differ in their site and coverage, and their own records have the known errors."], "members": [{"member": "bare Cu(111)", "note": "1s of C in SiPh(OMe)3, bonded to 2 C and Si; counted from free SiPh(OMe)3's C bonded to 2 C and Si; its sort is unchecked against measurements", "r²SCAN": -0.57, "RPBE": -0.76, "PBEsol": -0.59}, {"member": "bare Mo(110)", "note": "1s of C in SiPh(OMe)3, bonded to 2 C and Si, and to Mo of the surface; counted from free SiPh(OMe)3's C bonded to 2 C and Si; its sort is unchecked against measurements", "r²SCAN": -0.99, "RPBE": -1.06, "PBEsol": -0.88}], "agreement": {"margin": 0.1, "all methods": {"on_each_member's_sign": {"agree": 2, "disagree": 0}, "on_each_pair's_order": {"agree": 1, "disagree": 0}}, "RPBE against r²SCAN": {"on_each_member's_sign": {"agree": 2, "disagree": 0}, "on_each_pair's_order": {"agree": 1, "disagree": 0}, "mean_difference": -0.13, "mean_absolute_difference_as_percent_of_the_mean_size": 16.7, "mean_absolute_difference_in_changes_between_members_as_percent_of_their_mean_size": 28.6}, "PBEsol against r²SCAN": {"on_each_member's_sign": {"agree": 2, "disagree": 0}, "on_each_pair's_order": {"agree": 1, "disagree": 0}, "mean_difference": 0.045, "mean_absolute_difference_as_percent_of_the_mean_size": 8.3, "mean_absolute_difference_in_changes_between_members_as_percent_of_their_mean_size": 31.0}}}, {"quantity": "shift from free SiPh(OMe)3's C bonded to 3 H and O, in eV", "methods_and_checks": ["Plane-wave PAW DFT in VASP 6.6.1, as the difference of total energies with and without a core hole, corrected on a surface for the hole's periodic images. Each functional takes the same structure, which r²SCAN+rVV10 in our DFT code relaxed, mostly from a learned potential's proposal. Each element's binding energies are tied to one measured line, so the functionals' agreement on their size shows little, and it's their changes between members that test them. The runs have a frozen core, and on our test molecules r²SCAN's 2p shifts of Al, Si, P and S were on average 6 to 7% larger than all-electron PySCF's, by up to 0.6 eV, and some metals' were off by as large a share or more. A small shift whose initial- and final-state parts nearly cancel can be off by a larger one. A member with unlike atoms of an element gives the sort that its note names. Unless the quantity names an element, that atom can be of another element from one member to the next, as the one that binds comes first. Outside metals each face has its own zero, its vacuum level, so a change of binding energy between faces includes that of their potentials, and spectra wouldn't show it as it stands. Members can differ in their site and coverage, and their own records have the known errors."], "members": [{"member": "bare Cu(111)", "note": "1s of C in SiPh(OMe)3, bonded to 3 H and O; counted from free SiPh(OMe)3's C bonded to 3 H and O; its sort is unchecked against measurements", "r²SCAN": -0.61, "RPBE": -0.82, "PBEsol": -0.7}, {"member": "bare Mo(110)", "note": "1s of C in SiPh(OMe)3, bonded to 3 H and O; counted from free SiPh(OMe)3's C bonded to 3 H and O; its sort is unchecked against measurements", "r²SCAN": -0.77, "RPBE": -0.95, "PBEsol": -0.79}], "agreement": {"margin": 0.1, "all methods": {"on_each_member's_sign": {"agree": 2, "disagree": 0}, "on_each_pair's_order": {"agree": 0, "disagree": 0, "too_close_to_tell": 1}}, "RPBE against r²SCAN": {"on_each_member's_sign": {"agree": 2, "disagree": 0}, "on_each_pair's_order": {"agree": 1, "disagree": 0}, "mean_difference": -0.195, "mean_absolute_difference_as_percent_of_the_mean_size": 28.3, "mean_absolute_difference_in_changes_between_members_as_percent_of_their_mean_size": 18.8}, "PBEsol against r²SCAN": {"on_each_member's_sign": {"agree": 2, "disagree": 0}, "on_each_pair's_order": {"agree": 0, "disagree": 0, "too_close_to_tell": 1}, "mean_difference": -0.055, "mean_absolute_difference_as_percent_of_the_mean_size": 8.0, "mean_absolute_difference_in_changes_between_members_as_percent_of_their_mean_size": 43.7}}}, {"quantity": "shift from free SiPh(OMe)3's C bonded to H and 2 C, in eV", "methods_and_checks": ["Plane-wave PAW DFT in VASP 6.6.1, as the difference of total energies with and without a core hole, corrected on a surface for the hole's periodic images. Each functional takes the same structure, which r²SCAN+rVV10 in our DFT code relaxed, mostly from a learned potential's proposal. Each element's binding energies are tied to one measured line, so the functionals' agreement on their size shows little, and it's their changes between members that test them. The runs have a frozen core, and on our test molecules r²SCAN's 2p shifts of Al, Si, P and S were on average 6 to 7% larger than all-electron PySCF's, by up to 0.6 eV, and some metals' were off by as large a share or more. A small shift whose initial- and final-state parts nearly cancel can be off by a larger one. A member with unlike atoms of an element gives the sort that its note names. Unless the quantity names an element, that atom can be of another element from one member to the next, as the one that binds comes first. Outside metals each face has its own zero, its vacuum level, so a change of binding energy between faces includes that of their potentials, and spectra wouldn't show it as it stands. Members can differ in their site and coverage, and their own records have the known errors."], "members": [{"member": "bare Cu(111)", "note": "1s of C in SiPh(OMe)3, bonded to H and 2 C; counted from free SiPh(OMe)3's C bonded to H and 2 C (the mean of 5 such atoms, at 290.14 eV in r²SCAN, which lie from 290.06 to 290.19); its sort is unchecked against measurements", "r²SCAN": -0.94, "RPBE": -1.15, "PBEsol": -0.96}, {"member": "bare Mo(110)", "note": "1s of C in SiPh(OMe)3, bonded to H and 2 C, and to Mo of the surface; the mean of 2 at -1.56 and 3 at -0.82 in r²SCAN; counted from free SiPh(OMe)3's C bonded to H and 2 C (the mean of 2 such atoms, at 290.16 eV in r²SCAN) and free SiPh(OMe)3's C bonded to H and 2 C (the mean of 3 such atoms, at 290.13 eV in r²SCAN, which lie from 290.06 to 290.19); its sort is unchecked against measurements", "r²SCAN": -1.11, "RPBE": -1.18, "PBEsol": -0.98}], "agreement": {"margin": 0.1, "all methods": {"on_each_member's_sign": {"agree": 2, "disagree": 0}, "on_each_pair's_order": {"agree": 0, "disagree": 0, "too_close_to_tell": 1}}, "RPBE against r²SCAN": {"on_each_member's_sign": {"agree": 2, "disagree": 0}, "on_each_pair's_order": {"agree": 0, "disagree": 0, "too_close_to_tell": 1}, "mean_difference": -0.14, "mean_absolute_difference_as_percent_of_the_mean_size": 13.7, "mean_absolute_difference_in_changes_between_members_as_percent_of_their_mean_size": 82.4}, "PBEsol against r²SCAN": {"on_each_member's_sign": {"agree": 2, "disagree": 0}, "on_each_pair's_order": {"agree": 0, "disagree": 0, "too_close_to_tell": 1}, "mean_difference": 0.055, "mean_absolute_difference_as_percent_of_the_mean_size": 7.3, "mean_absolute_difference_in_changes_between_members_as_percent_of_their_mean_size": 88.2}}}, {"quantity": "shift from the substrate's own line, of a surface atom that the species has changed, in eV", "methods_and_checks": ["Plane-wave PAW DFT in VASP 6.6.1, as the difference of total energies with and without a core hole, corrected on a surface for the hole's periodic images. Each functional takes the same structure, which r²SCAN+rVV10 in our DFT code relaxed, mostly from a learned potential's proposal. Each element's binding energies are tied to one measured line, so the functionals' agreement on their size shows little, and it's their changes between members that test them. The runs have a frozen core, and on our test molecules r²SCAN's 2p shifts of Al, Si, P and S were on average 6 to 7% larger than all-electron PySCF's, by up to 0.6 eV, and some metals' were off by as large a share or more. A small shift whose initial- and final-state parts nearly cancel can be off by a larger one. A member with unlike atoms of an element gives the sort that its note names. Unless the quantity names an element, that atom can be of another element from one member to the next, as the one that binds comes first. Outside metals each face has its own zero, its vacuum level, so a change of binding energy between faces includes that of their potentials, and spectra wouldn't show it as it stands. Members can differ in their site and coverage, and their own records have the known errors."], "members": [{"member": "bare Cu(111)", "note": "2p3/2 of surface Cu bonded to 9 Cu, and to O of the species; its sort is unchecked against measurements", "r²SCAN": -0.28, "RPBE": -0.3, "PBEsol": -0.31}, {"member": "bare Mo(110)", "note": "3d5/2 of surface Mo bonded to 10 Mo, and to C of the species; its sort is unchecked against measurements", "r²SCAN": -0.21, "RPBE": -0.22, "PBEsol": -0.21}], "agreement": {"margin": 0.1, "all methods": {"on_each_member's_sign": {"agree": 2, "disagree": 0}, "on_each_pair's_order": {"agree": 0, "disagree": 0, "too_close_to_tell": 1}}, "RPBE against r²SCAN": {"on_each_member's_sign": {"agree": 2, "disagree": 0}, "on_each_pair's_order": {"agree": 0, "disagree": 0, "too_close_to_tell": 1}, "mean_difference": -0.015, "mean_absolute_difference_as_percent_of_the_mean_size": 6.1, "mean_absolute_difference_in_changes_between_members_as_percent_of_their_mean_size": null}, "PBEsol against r²SCAN": {"on_each_member's_sign": {"agree": 2, "disagree": 0}, "on_each_pair's_order": {"agree": 0, "disagree": 0, "too_close_to_tell": 1}, "mean_difference": -0.015, "mean_absolute_difference_as_percent_of_the_mean_size": 6.1, "mean_absolute_difference_in_changes_between_members_as_percent_of_their_mean_size": null}}}]}